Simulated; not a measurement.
{"formula": "CaCu2In3", "space_group": "Cmcm", "property": "electric field gradients and quadrupole couplings", "method": {"name": "r²SCAN", "program": "dft", "known_error": "In our tests on 74 crystals, 83 quadrupole couplings of various elements lay typically 10% from the measured ones, and within 25% four times in five, though small ones can be far off."}, "notes": ["The gradients are for atoms at rest. Vzz is the tensor's principal value of largest size. A coupling is the size of eQVzz/h, for the isotope's tabulated quadrupole moment Q (Stone, IAEA, INDC(NDS)-0833, 2021). A site's number counts its element's sites in the structure's order.", "Spin–orbit coupling is left out, which can move the gradients at and beside In. In our tests it moved some heavy elements' by next to nothing, and Bi's in Bi₂Se₃ by over half.", "At Ca, In1 and In2, a coarser mesh of k-points may change the gradient by up to a quarter, or by 0.04 × 10²¹ V/m² where it is small."], "caution": "Some of these results are doubtful; see the notes after them.", "structure": {"cell": {"a": 10.558, "b": 8.924, "c": 5.433}, "sites": [["Ca", "4c", 0, 0.1557, 0.25], ["Cu", "8e", 0.2779, 0, 0], ["In", "4c", 0, 0.5464, 0.25], ["In", "8g", 0.1835, 0.7783, 0.25]], "relaxed_in": "r²SCAN", "starting_structure": "a guess, made by putting other elements into a known structure and scaling its cell"}, "values": {"sites": {"Ca": {"Vzz_1e21_V_per_m2": 1.53, "asymmetry": 0.57, "isotope": "43Ca", "quadrupole_coupling_size_MHz": 1.51, "highest_NQR_line_MHz": 0.312}, "Cu": {"Vzz_1e21_V_per_m2": -1.54, "asymmetry": 0.44, "Vzz_axis": "at 39° to its shortest bond (to In)", "isotope": "63Cu", "quadrupole_coupling_size_MHz": 8.2, "highest_NQR_line_MHz": 4.23}, "In1": {"Vzz_1e21_V_per_m2": 5.77, "asymmetry": 0.99, "isotope": "115In", "quadrupole_coupling_size_MHz": 108, "highest_NQR_line_MHz": 16.4}, "In2": {"Vzz_1e21_V_per_m2": -10.2, "asymmetry": 0.98, "isotope": "115In", "quadrupole_coupling_size_MHz": 191, "highest_NQR_line_MHz": 29.2}}}, "ground_state": {"method": "r²SCAN", "program": "dft", "energy_above_hull_meV_per_atom": 105, "magnetic_order": "none"}, "notes_on_the_results": {"notes": ["By Löwdin's projections, Cu's d orbitals hold 9.76 electrons, and dxy + dx²−y² − (dxz + dyz)/2 − dz² is 0.00, with z along the axis of Vzz. These counts move charge from anions to cations, so they compare only between sites with like neighbours, and to about 0.03 electron. A positive imbalance makes Vzz more positive, but uneven p orbitals, which aren't counted, often outweigh it.", "Where the asymmetry is near 1, Vzz's sign and axis say little."]}, "run_times": {"this_property": ["r²SCAN single point with electric field gradients, 2 runs (12 atoms): 14 s (360 k-points) and 21 s (720 k-points) on 16 vCPUs (AMD EPYC).", "r²SCAN single point (12 atoms, 360 k-points): 16 s on 16 vCPUs (AMD EPYC).", "Together these used 14 vCPU-minutes."]}}